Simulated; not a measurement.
{"what": "The least recoil energy that knocks H₃O off a surface, as in sputtering and in the ion step of plasma atomic layer etching", "surface": "α-quartz SiO₂(0001) with 9.7 geminal silanols per nm², then modified (added HCl: 6 in the cell, or 4.2 per nm²)", "kick": "It's given to the group H₃O, led by its O, along the outward normal. All its atoms get the same velocity, whereas a real collision usually hits one. Of a recoil of the O alone, only 84% would be the motion of the group as a whole, so its threshold could be quite different.", "series": "Other records change the material, its ending, the modifier, its coverage, the kicked atoms or the angle.", "method": "Born–Oppenheimer molecular dynamics in plane-wave PAW DFT, with r²SCAN in VASP, a cutoff of 400 eV and no dipole correction. It has Γ alone, Gaussian smearing of 0.08 eV, whose free energy it follows, and the PAW files Cl, H, O and Si.", "search": "The kicked atoms are given one common velocity, and the rest start still, at 0 K. Velocity Verlet moves them on VASP's forces, with no thermostat and a time step that keeps each move under about 0.1 Å. As bonds stretch, the electrons are solved again from spin-polarised starts, and a lower state is taken. A trial near the threshold then goes back to about where that state became the lower. The energy that it still gains is added to the outward motion of the kicked atoms and their ligands. A trial ends once the leading atom has turned back, or has come clear, with whatever it carries, by 2.5 Å more than the covalent radii's sum and at least 4 Å, or by 0.8 Å less once it's over the whole slab and pulled by under 0.2 eV/Å. One that does neither in 1.6 ps or 700 steps, or that nears the slab's next image, counts as not leaving. One that is clear counts as leaving if it has energy to spare. That is its kinetic energy along the normal, less the binding that remains and the numerical drift of the total energy, of which a hot molecule, or one with atoms that weren't kicked, is charged only its rise's share. The binding comes from the slab and the fragment calculated apart, each neutral and as it stands. Kicks are tried until one that takes it off and one that doesn't lie within 6%. That assumes that a stronger kick never does less, which can fail where the atom runs into others or can take them with it. Where that seemed likely, a weaker kick was tried too.", "limits": "This is one site and one direction, and counts only the first flight. What leaves is taken to be neutral, and the electrons stay in their lowest state that was found. Their total spin is free to change, which a real flight may be too quick for, and would then cost more. There are no vibrations, which would spread the threshold, and no spin–orbit coupling, which would lower it for a heavy open-shell atom. It isn't the ion energy at which sputtering begins, since an ion passes on only part of its energy, and that has to be turned outwards.", "check_against_measurements": "Three thresholds in r²SCAN were checked against electron-beam damage. A threshold's largest part is the energy to free an atom, which was checked by 24 elements' cohesive energies, without zero-point or spin–orbit terms. In r²SCAN those are a mean of 0.36 eV (6%) off, and the differences between elements 0.51 eV (25%), of which 94% have the right sign. The three thresholds meet the marks that were set beforehand, and those differences miss theirs, of 20%. Neither check has a surface of this sort, so it's unchecked.", "slab": "Cl₆H₃₄O₈₄Si₃₅, over 144 Å². The slab was cut from the bulk crystal, with five planes of Si. Its lowest layers are held at the bulk's places, and their cut bonds are capped with OH. Its top was annealed with the learned potential PET-MAD-S 1.6, and r²SCAN+rVV10 then chose among several forms. The modified layer is the lowest, in r²SCAN+rVV10 in our DFT code, of those that learned potentials proposed after 7,987 trial structures. A plasma leaves a layer that is less ordered, and often thicker. Its lattice is r²SCAN+rVV10's, from our DFT code. Its free atoms were relaxed in r²SCAN in VASP, to a largest force of 0.03 eV/Å.", "threshold_in_r²SCAN": {"eV": 6.79, "between_eV": [6.729, 7.099], "found": "where the spare energy vanishes, by interpolation", "the_O_leaves_just_above_it_as": "H₃O", "ratio_to_the_frozen_removal_energy": 1.05}, "the_kicked_atoms": {"about": "In r²SCAN, before the kick. Bonds are judged by distance, up to 1.25 times the covalent radii's sum, but none is counted between a compound's cations, and only one for an H on a non-metal. Bader's charges scatter by about 0.1 e between like atoms.", "kicked_mass_Da": 19.0, "depth_of_the_O_under_the_highest_atom_Å": 0.0, "bonds_to_the_rest_Å": "none", "bonds_within_the_group_Å": {"O–H": [1.01, 1.02, 1.02]}, "nearest_contact": "H–Cl, at 1.90 Å. With no bond by that rule, it may still be held by its charge or by hydrogen bonds.", "Bader_charges_e": {"the_kicked_O": -1.36, "the_whole_group": 0.7}, "the_slab's_gap_on_these_k_points_eV": 5.86}, "frozen_removal_energy": {"about": "The energy to take the kicked atoms far away with every atom frozen, theirs and the slab's, as single points on the r²SCAN structure. The slab and the free atoms are each neutral, and each the lowest that a few starting spins led to. The other methods start from r²SCAN's electronic states, and only rVV10 has long-range dispersion. Nothing relaxes, so it's more than a desorption energy.", "eV": {"r²SCAN": 6.49, "r²SCAN+rVV10": 6.58, "PBEsol": 6.42, "RPBE": 5.77, "HSE06": 6.79}, "the_methods": "agree that it costs energy", "spread_eV": 1.02, "spread_%_of_r²SCAN's": 15.7, "moments_in_r²SCAN_μB": {"free H₃O": 1, "the slab that is left": 1.0}}, "trials_in_r²SCAN": [{"kick_eV": 3.365, "outcome": "the O turned back", "after_fs": 148, "steps_calculated": 99, "highest_rise_of_the_group's_centre_Å": 3.39, "drift_of_the_total_energy_%_of_the_kick": 4.3}, {"kick_eV": 6.729, "outcome": "H₃O comes clear, but would fall back", "after_fs": 42, "steps_calculated": 36, "highest_rise_of_the_group's_centre_Å": 3.02, "kinetic_energy_along_the_normal_eV": 3.69, "binding_that_remains_eV": 3.64, "spare_eV": -0.06, "drift_of_the_total_energy_%_of_the_kick": 1.5}, {"kick_eV": 7.099, "outcome": "H₃O leaves", "after_fs": 40, "steps_calculated": 36, "highest_rise_of_the_group's_centre_Å": 3.02, "kinetic_energy_along_the_normal_eV": 4.05, "binding_that_remains_eV": 3.65, "spare_eV": 0.31, "drift_of_the_total_energy_%_of_the_kick": 1.3}, {"kick_eV": 9.382, "outcome": "H₃O leaves", "after_fs": 33, "steps_calculated": 35, "highest_rise_of_the_group's_centre_Å": 2.92, "kinetic_energy_along_the_normal_eV": 6.4, "binding_that_remains_eV": 3.67, "spare_eV": 2.64, "drift_of_the_total_energy_%_of_the_kick": 0.9}], "the_slowest_flight_that_left": {"about": "In r²SCAN, after the kick of 7.099 eV. The rise, the kinetic energy and the pull are along the normal, for the centre of mass of the kicked atoms with any ligands that hung on them, less any that have broken away. Their moment is that within the PAW spheres, which hold only part of it.", "columns": ["fs", "rise_Å", "kinetic_energy_eV", "the_cell's_potential_energy_eV", "pull_back_eV_per_Å", "moment_μB"], "rows": [[6.37, 0.54, 6.82, 0.28, 0.93, 0.0], [12.84, 1.06, 6.2, 0.91, 1.37, 0.0], [19.56, 1.58, 5.5, 1.62, 1.34, 0.0], [25.76, 2.03, 4.94, 2.15, 1.13, 0.0], [33.71, 2.58, 4.41, 2.7, 0.9, 0.0], [40.41, 3.02, 4.05, 3.03, 0.76, 0.0]], "hardest_pull_eV_per_Å": 1.39, "at_a_rise_of_Å": 1.33, "as_H₃O_comes_clear": {"angle_from_the_normal_deg": 1, "kinetic_energy_of_its_sideways_motion_eV": 0.0, "kinetic_energy_of_its_rotation_and_vibration_eV": 0.02, "kinetic_energy_of_the_slab_eV": 0.09, "largest_move_of_an_atom_of_the_slab_Å": 0.14}}, "tests_of_the_method": {"The frozen removal energy in r²SCAN on a shifted 2×2 mesh": {"eV": 6.49, "difference_eV": 0.0, "difference_%": 0.0}}, "structure": {"about": "In Å, with atoms counted from 0.", "cell": [[12.878, 0.0, 0.0], [-6.439, 11.153, 0.0], [0.0, 0.0, 26.7]], "symbols": ["Si", "Si", "Si", "Si", "Si", "Si", "Si", "O", "O", "O", "O", "O", "O", "O", "O", "O", "O", "O", "O", "O", "O", "Si", "Si", "Si", "Si", "Si", "Si", "Si", "O", "O", "O", "O", "O", "O", "O", "O", "O", "O", "O", "O", "O", "O", "H", "H", "H", "H", "H", "H", "H", "H", "H", "H", "H", "H", "H", "H", "O", "O", "O", "O", "O", "O", "O", "O", "O", "O", "O", "O", "O", "O", "Si", "Si", "Si", "Si", "Si", "Si", "Si", "O", "O", "O", "O", "O", "O", "O", "O", "O", "O", "O", "O", "O", "O", "Si", "Si", "Si", "Si", "Si", "Si", "Si", "O", "O", "O", "O", "O", "O", "O", "O", "O", "O", "O", "O", "O", "O", "Si", "Si", "Si", "Si", "Si", "Si", "Si", "O", "O", "O", "O", "O", "O", "O", "H", "O", "O", "O", "O", "O", "O", "O", "Cl", "Cl", "H", "H", "H", "H", "H", "Cl", "H", "H", "H", "H", "H", "Cl", "H", "H", "H", "H", "H", "Cl", "H", "H", "H", "Cl", "H"], "positions": [[-0.493, 2.562, 3.098], [-1.413, 7.342, 3.098], [4.106, 0.968, 3.098], [3.186, 5.748, 3.098], [2.267, 10.528, 3.098], [7.786, 4.155, 3.098], [6.866, 8.935, 3.098], [0.478, 3.7, 3.697], [-0.442, 8.48, 3.697], [5.077, 2.107, 3.697], [4.157, 6.887, 3.697], [9.677, 0.514, 3.697], [8.757, 5.293, 3.697], [-5.042, 10.073, 3.697], [-2.709, 11.097, 4.291], [2.81, 4.724, 4.291], [1.891, 9.504, 4.291], [7.41, 3.131, 4.291], [6.49, 7.911, 4.291], [-0.869, 1.538, 4.291], [-1.789, 6.317, 4.291], [-3.974, 10.299, 4.89], [1.545, 3.926, 4.89], [0.625, 8.706, 4.89], [6.144, 2.333, 4.89], [5.224, 7.113, 4.89], [10.744, 0.739, 4.89], [-3.054, 5.519, 4.89], [0.299, 1.628, 2.0], [-0.621, 6.408, 2.0], [4.898, 0.035, 2.0], [3.978, 4.815, 2.0], [3.058, 9.595, 2.0], [8.578, 3.222, 2.0], [7.658, 8.001, 2.0], [-1.658, 3.46, 2.441], [-2.578, 8.24, 2.441], [2.942, 1.867, 2.441], [2.022, 6.647, 2.441], [7.541, 0.274, 2.441], [6.621, 5.054, 2.441], [5.701, 9.833, 2.441], [0.004, 0.703, 2.009], [-0.916, 5.483, 2.009], [-1.836, 10.263, 2.009], [3.683, 3.89, 2.009], [2.764, 8.669, 2.009], [8.283, 2.296, 2.009], [7.363, 7.076, 2.009], [10.314, 3.192, 2.192], [-3.484, 7.972, 2.192], [2.035, 1.599, 2.192], [1.115, 6.379, 2.192], [6.634, 0.006, 2.192], [5.714, 4.786, 2.192], [4.794, 9.565, 2.192], [1.998, 2.525, 5.546], [1.116, 7.293, 5.484], [6.641, 0.922, 5.492], [5.664, 5.691, 5.5], [4.792, 10.49, 5.522], [10.311, 4.126, 5.536], [-3.495, 8.893, 5.509], [-4.664, 11.143, 6.089], [0.851, 4.779, 6.084], [-0.056, 9.531, 6.087], [5.449, 3.167, 6.092], [4.542, 7.952, 6.086], [10.08, 1.597, 6.095], [9.127, 6.37, 6.081], [1.737, 1.465, 6.739], [0.822, 6.27, 6.697], [-0.101, 11.024, 6.68], [5.398, 4.656, 6.712], [4.478, 9.435, 6.708], [10.054, 3.076, 6.739], [-3.791, 7.853, 6.71], [0.308, 1.661, 7.469], [-0.616, 6.544, 7.373], [4.855, 0.069, 7.272], [3.971, 4.87, 7.44], [3.002, 9.652, 7.315], [8.611, 3.295, 7.433], [7.635, 8.106, 7.369], [2.883, 1.651, 7.871], [1.948, 6.47, 7.836], [7.427, 0.07, 7.854], [6.558, 4.886, 7.811], [5.562, 9.604, 7.9], [-1.681, 3.281, 7.875], [-2.689, 8.054, 7.875], [-0.442, 2.543, 8.602], [-1.365, 7.396, 8.526], [4.183, 0.908, 8.467], [3.222, 5.797, 8.543], [2.284, 10.501, 8.489], [7.832, 4.209, 8.516], [6.871, 8.915, 8.538], [0.635, 3.574, 9.231], [-0.43, 8.555, 9.13], [5.262, 1.936, 9.058], [4.241, 6.905, 9.101], [9.765, 0.441, 9.044], [8.83, 5.341, 9.081], [-5.044, 10.058, 9.158], [3.75, -0.076, 9.68], [2.758, 4.945, 9.837], [1.872, 9.572, 9.734], [7.341, 3.354, 9.789], [6.493, 7.947, 9.774], [-0.976, 1.67, 9.851], [-1.794, 6.433, 9.749], [-3.997, 10.409, 10.318], [1.674, 3.915, 10.412], [0.6, 8.798, 10.367], [6.154, 2.405, 10.329], [5.179, 7.214, 10.383], [10.594, 0.869, 10.359], [-3.027, 5.581, 10.311], [1.813, 0.41, 11.325], [-4.862, 8.599, 14.674], [-0.038, 9.817, 11.474], [5.106, 3.234, 11.274], [4.435, 8.157, 11.467], [9.668, 1.844, 11.278], [9.055, 6.618, 11.373], [-5.408, 9.36, 14.26], [2.603, 2.614, 10.859], [1.0, 7.366, 10.969], [6.951, 1.23, 11.09], [5.578, 5.835, 11.144], [4.636, 10.712, 11.188], [-2.568, 4.342, 11.164], [-3.656, 9.097, 11.205], [2.628, 7.397, 13.691], [-5.497, 5.986, 13.548], [-5.172, 7.692, 14.31], [-0.583, 9.461, 12.205], [-3.891, 8.714, 14.409], [5.204, 10.826, 11.995], [4.391, 9.136, 11.307], [13.017, -0.293, 13.5], [1.228, 0.18, 12.164], [8.48, 6.318, 12.214], [2.178, 1.476, 11.205], [3.572, 2.823, 11.094], [-3.848, 7.629, 11.223], [-2.094, 8.847, 13.648], [-2.082, 10.926, 13.74], [1.395, 7.282, 11.856], [5.198, 4.222, 11.256], [-3.072, 9.157, 12.034], [6.087, 5.932, 11.994], [-2.05, 12.221, 13.528], [3.511, 7.725, 12.756], [6.604, 0.345, 11.356], [8.714, 1.611, 11.349], [0.708, 4.484, 12.071], [-2.91, 3.416, 11.235]], "held_atoms": [0, 1, 2, 3, 4, 5, 6, 7, 8, 9, 10, 11, 12, 13, 14, 15, 16, 17, 18, 19, 20, 21, 22, 23, 24, 25, 26, 27, 28, 29, 30, 31, 32, 33, 34, 35, 36, 37, 38, 39, 40, 41, 42, 43, 44, 45, 46, 47, 48, 49, 50, 51, 52, 53, 54, 55], "kicked_atoms": [120, 126, 136, 138], "direction_of_the_kick": [0, 0, 1], "moves_of_over_0.2_Å_by_the_end_of_the_trial_at_7.099_eV": {"O 120": [0.03, -0.01, 3.02], "H 126": [0.03, -0.02, 3.1], "H 136": [0.01, 0.07, 2.94], "H 138": [-0.01, 0.01, 2.98]}}, "notes_on_the_results": {"doubts": ["The H₃O is an ion on the surface, by its Bader charge, and what leaves is taken to be neutral. Unless a proton moves, much of the threshold is the cost of moving an electron."]}, "run_times": ["r²SCAN relaxation in VASP (159 atoms): 1,689 s on 32 vCPUs (AMD EPYC).", "single point in VASP (r²SCAN), 7 runs (155 to 159 atoms): 93 to 1,980 s each on 32 vCPUs (AMD EPYC, Intel Xeon).", "single points of a free atom or molecule in VASP, in several spin states (r²SCAN), 4 runs (4 atoms): 52 to 134 s each on 16 vCPUs (AMD EPYC, Intel Xeon).", "a leg of a r²SCAN trajectory in VASP, 4 runs (159 atoms): 2,263 to 4,105 s each on 32 vCPUs (AMD EPYC, Intel Xeon).", "single points in VASP (r²SCAN, r²SCAN+rVV10, PBEsol, RPBE), 2 runs (155 to 159 atoms): 187 to 904 s each on 32 vCPUs (AMD EPYC).", "single points of a free atom or molecule in VASP, in several spin states (r²SCAN, r²SCAN+rVV10, PBEsol, RPBE) (4 atoms): 85 s on 16 vCPUs (AMD EPYC).", "r²SCAN single point in VASP, with Bader's charges by critic2 (159 atoms): 239 s on 32 vCPUs (AMD EPYC).", "single points in VASP (r²SCAN, HSE06), 2 runs (155 to 159 atoms): 678 to 2,112 s each on 32 vCPUs (Intel Xeon).", "single points of a free atom or molecule in VASP, in several spin states (r²SCAN, HSE06) (4 atoms): 87 s on 16 vCPUs (Intel Xeon)."]}